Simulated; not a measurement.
{"formula": "NaBH4", "space_group": "P4_2/nmc", "property": "the elastic constants, and the bulk, shear and Young's moduli", "method": {"name": "small strains, starting from the crystal as relaxed in optB86b-vdW", "program": "VASP 6.6.1", "run_in": "optB86b-vdW", "as_run": ["VASP strained the relaxed crystal, in optB86b-vdW."], "by_quantity": ["elastic constant C₁₁, elastic constant C₁₂, elastic constant C₁₃, elastic constant C₃₃, elastic constant C₄₄, elastic constant C₆₆: optB86b-vdW; in the model cell's axes, which needn't be the real crystal's"], "in_general": "The cell is strained slightly along each independent direction, its atoms are relaxed, and the elastic constants are read from the stresses, in the ground state's own method and magnetic order. The moduli are Hill's means for a dense polycrystal at 0 K. They say how a perfect crystal gives at first, and nothing of when it yields or breaks. Our DFT code, VASP or ABINIT gives the forces and stresses, and our own scripts fit the constants to them. Outside our DFT code they also relax the atoms, and they correct VASP's stress for its cutoff.", "caveats": ["At room temperature it is cubic, with its BH₄ ions oriented at random. This is the ordered tetragonal form that it takes when cold."]}, "notes": ["VASP strained the relaxed crystal, in optB86b-vdW."], "values": {"bulk_modulus_in_GPa": 22, "shear_modulus_in_GPa": 12, "Young's_modulus_in_GPa": 30}, "structure": {"origin_choice": 2, "cell": {"a": 4.299, "c": 5.819}, "sites": [["Na", "2a", 0.75, 0.25, 0.75], ["B", "2b", 0.75, 0.25, 0.25], ["H", "8g", 0.25, 0.5158, 0.6289]], "relaxed_in": "optB86b-vdW", "starting_structure": "a calculated one from the Materials Project"}, "notes_on_the_results": {"notes": ["Elastic constants in GPa (atoms relaxed under strains of about 1%, x along a and y in the plane of a and b): C₁₁ = 43.1, C₁₂ = 8.3, C₁₃ = 11.1, C₃₃ = 47.3, C₄₄ = 9.4, C₆₆ = 9.2.", "A polycrystal, by Hill's mean: bulk modulus 21.5 GPa, shear modulus 11.9 GPa, Young's modulus 30.2 GPa, Poisson's ratio 0.27."]}, "run_times": {"this_calculation": ["The learned potential PET-OMat, finite-difference Hessian to precondition DFT's relaxation, 5 runs (12 atoms): 9 to 11 s each on 4 vCPUs (AMD EPYC), summing to 50 s.", "VASP, optB86b-vdW relaxation in a fixed cell for the elastic constants, 5 runs (12 atoms, 245 k-points): from 27 s (1 step) to 1.7 min (3 steps) on 16 vCPUs, summing to 5.1 min.", "Together these used 85 vCPU-minutes."]}}